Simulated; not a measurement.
{"formula": "Sr5Ir2Zn5", "space_group": "C2/m", "property": "plasma frequency and Fermi velocity", "method": {"name": "r²SCAN", "program": "The DFT code and BoltzTraP2 26.3.1", "known_error": "In our tests on 28 metals, its plasma frequencies missed the measured ones by 13% in the median and were mostly too high, most of all in the magnets Fe and FeSn, at 1.7 and 2.6 times the measured."}, "notes": ["BoltzTraP2 interpolated the bands from 3727 irreducible k-points. The sums over the Fermi surface are at 300 K, without spin–orbit coupling. The plasma frequency is Drude's, unscreened. All electrons are taken to have one mean free path λ, which isn't calculated. Correlations that make electrons heavier are left out."], "values": {"plasma_frequency_eV": 2.77, "rms_fermi_velocity_1e5_m_per_s": 3.95, "resistivity_times_mean_free_path_1e-16_ohm_m2": 29.1, "lowest_plasma_frequency_eV": 2.08, "highest_plasma_frequency_eV": 3.23, "resistivity_times_mean_free_path_along_best_axis_1e-16_ohm_m2": 23.7, "resistivity_times_mean_free_path_along_worst_axis_1e-16_ohm_m2": 41.6}, "structure": {"cell": {"a": 16.307, "b": 4.281, "c": 12.063, "beta": 129.36}, "sites": [["Sr", "2a", 0, 0, 0], ["Sr", "4i", 0.3033, 0, 0.4229], ["Sr", "4i", 0.3847, 0, 0.1844], ["Ir", "4i", 0.3879, 0, 0.7415], ["Zn", "2c", 0, 0, 0.5], ["Zn", "4i", 0.0688, 0, 0.3177], ["Zn", "4i", 0.2928, 0, 0.8381]], "relaxed_in": "r²SCAN", "starting_structure": "a calculated one from the Alexandria database"}, "ground_state": {"method": "r²SCAN", "program": "dft", "energy_above_hull_meV_per_atom": 48, "magnetic_order": "none"}, "notes_on_the_results": {"notes": ["The plasma frequency is 3.23 eV at 9° from the normal to the bc plane, 2.88 along b and 2.08 at 9° from c, with a root mean square of 2.77. On their own k-mesh, these sums have 0.51 states per eV and atom at the Fermi level.", "The resistivity times λ is 23.7 × 10⁻¹⁶ Ω m² at 3° from the normal to the bc plane, 27.2 along b and 41.6 at 3° from c, with a harmonic mean of 29.1."]}, "run_times": {"this_property": ["r²SCAN single point with band energies, 11 runs (12 atoms, 135 k-points): from 15 s (bands at 69 k-points) to 79 s (bands at 1,318 k-points) on 16 vCPUs (AMD EPYC), summing to 7.3 min.", "BoltzTraP2, band interpolation and Boltzmann transport, 4 runs (12 atoms, 6 bands): from 3 s (69 irreducible k-points) to 9 s (1,318 irreducible k-points) on 4 vCPUs (Intel Xeon), summing to 19 s.", "BoltzTraP2, band interpolation and Boltzmann transport (12 atoms, 6 bands, 3,727 irreducible k-points): 63 s on 32 vCPUs (AMD EPYC).", "Together these used 2.5 vCPU-hours."]}}